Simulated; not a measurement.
{"formula": "Cu2HgGeS4", "space_group": "Pmn2_1", "property": "point defect", "of": {"defect": "Hg on Cu's site"}, "method": {"name": "r²SCAN supercell at one k-point, searched from several starting structures in PBEsol, corrected for its size, and set against HSE06's band edges", "program": "VASP 6.6.1, with our DFT code for the band edges and the permittivity, and pydefect 0.10.1 for the correction", "known_error": "This sort of defect wasn't checked systematically, but donors' levels deeper than 0.1 eV were 0.4 eV from measured ones on average, and anion vacancies' 0.6 eV; formation energies were 0.5 eV off for Schottky and Frenkel pairs, nearly all in halides, and a like calculation of neutral oxygen vacancies was 0.8 eV off."}, "notes": ["Only the nearest neighbours are listed, so longer bonds may be left out.", "The remaining notes are on the crystal's structure and ground state.", "r²SCAN puts Cu's and Ag's filled d levels too high, so such a compound's gap is typically 0.6 to 1.1 eV too narrow, and can close."], "caution": "Some of these results are doubtful; see the notes after them.", "structure": {"cell": {"a": 7.704, "b": 6.544, "c": 6.316}, "sites": [["Cu", "4b", 0.2495, 0.1698, 0], ["Hg", "2a", 0, 0.3448, 0.4947], ["Ge", "2a", 0, 0.6776, 0.0033], ["S", "2a", 0, 0.3432, 0.091], ["S", "2a", 0, 0.7088, 0.6479], ["S", "4b", 0.2297, 0.8446, 0.1382]], "relaxed_in": "r²SCAN", "starting_structure": "a calculated one from the Materials Project"}, "values": {"host_band_gap_eV": 1.19, "stable_charges": [1, 0], "further_charges_may_be_stable": true, "transition_levels": [{"charges": "+1/0", "above_valence_band_eV": 1.18, "below_conduction_band_eV": 0.01, "kind": "shallow donor"}], "formation_energy_with_fermi_level_at_valence_band_top_eV": {"+1": -0.16, "0": 1.01}, "formation_energy_with_fermi_level_in_mid_gap_eV": 0.43, "growth_for_these_energies": {"favours_the_defect": "most", "chemical_potentials_from_elements_at_0_K_eV": {"Hg": 0.0, "Cu": -0.43}, "in_equilibrium_with": ["elemental Hg", "solid GeS₂ from the Materials Project", "solid HgS from the Materials Project", "solid Cu₅Ge₂S₇ (structure by analogy)"]}}, "ground_state": {"method": "r²SCAN", "program": "our DFT code", "energy_above_hull_meV_per_atom": 1, "magnetic_order": "none"}, "notes_on_the_results": {"notes": ["Charges from +1 to −1 were calculated, in a supercell of 64 atoms whose images lie 11.9 Å apart. There, at one mean-value k-point, away from Γ, VASP relaxed ten defect structures with PBEsol, and then, with r²SCAN, the best at each charge that the defect held. A relaxation stops, often at its first step in the second functional, once it is predicted to gain under 4 meV more in the first or 8 meV in the second, and that gain is counted. One that runs out of steps may have up to 50 meV left. The size correction (after Kumagai and Oba) uses a static permittivity of 11.6 to 15.2 by axis, from our DFT code's perturbation theory with r²SCAN. That functional gives this crystal a direct gap of only 0.36 eV, so the permittivity is a rough one, from a coarse k-mesh that avoids the points of high symmetry.", "Aligned by the mean electrostatic potential, HSE06's valence-band top lies 0.65 eV below r²SCAN's, and its conduction-band bottom 0.16 eV above r²SCAN's, whose gap is 0.38 eV with the supercell's settings. These values leave out spin–orbit coupling, which narrows the ground state's gap by 0.02 eV. Unless it is said below, a deep level stays put while those edges move, so its depth changes by that edge's shift.", "The level (+1/0) is shallow: no deeper state of its electron was found by a search that began in PBEsol, and a hydrogen-like model with a calculated band mass of 0.13 free-electron masses binds it by roughly 0.01 eV.", "At a charge of +1, it has 4 S at 2.52 to 2.58 Å, where Cu had 4 S at 2.30 Å.", "These energies put the crystal 1 meV per atom above its competing phases of other formulas, which is within the functional's error, so it is taken as level with them, which narrows the chemical potentials' range or fixes them.", "At a charge of −1 the extra electrons spread widely from each of the search's usual starting structures that settled in PBEsol, whose conduction band lies too low. So four distorted starting structures were relaxed again at a k-point where that band lies 0.40 eV higher. None gave a settled structure with those electrons localised in the gap. A DX centre isn't ruled out.", "With the Fermi level less than 0.16 eV above the valence-band top its energy is below zero, so it would form until it had pushed the Fermi level back.", "Another form of this crystal is 2 meV per atom lower, so this one may be unstable to a distortion that this supercell can't hold."]}, "run_times": {"this_property": ["Our DFT code, r²SCAN single point (16 atoms, 36 k-points): 14 s on 4 vCPUs (AMD EPYC).", "Our DFT code, HSE06 single point with band energies (16 atoms, 54 k-points, bands at 1 k-point): 3.7 min on 16 vCPUs (AMD EPYC).", "Our DFT code, r²SCAN single point with band energies (16 atoms, 64 k-points, bands at 4 k-points): 24 s on 4 vCPUs (AMD EPYC).", "Our DFT code, r²SCAN DFPT permittivity and Born charges with their ground state (16 atoms, 36 k-points): 5.1 min on 16 vCPUs (AMD EPYC).", "Our DFT code, r²SCAN DFPT Γ-point phonons with their ground state (16 atoms, 36 k-points): 39 min on 16 vCPUs (AMD EPYC).", "pydefect, finite-size charge corrections, 11 runs: 2 to 3 s each on 4 vCPUs, summing to 23 s.", "Its runs, timed or not, include those on the perfect crystal, and any on an element, but not those behind its hull of competing phases."]}}